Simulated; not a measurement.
{"formula": "CsCdPdF5", "space_group": "Imma", "property": "effective masses", "method": {"name": "r²SCAN without spin–orbit coupling or phonons, as the bare bands' conductivity masses, averaged over each edge's carriers at 300 K", "program": "The DFT code and BoltzTraP2 26.3.1", "known_error": "We have no test on the edges of a gap that may lie between d levels, whose masses depend strongly on the functional."}, "notes": ["A carrier's mass is the harmonic mean over directions.", "The distance to the next band is the least at one k-point, among the states within 0.1 eV of the edge.", "Coordinates of k are in the reciprocal axes of the conventional cell.", "The remaining notes are on the crystal's structure and ground state.", "In our tests on compounds of Rh, Ir, Pd, Pt or Au with oxygen or a halogen, the gap in r²SCAN was typically 30 to 50% narrower than HSE06's, which may itself be too wide."], "caution": "Some of these results are doubtful; see the notes after them.", "values": {"electron_mass_mₑ": 2.4, "electron_masses_by_direction_mₑ": {"along c": 1.4, "along b": 2.1, "along a": 28}, "electron_density_of_states_mass_mₑ": 3.5, "effective_density_of_conduction_states_at_300_K_per_cm3": 1.7e+20, "conduction_bottom_at": "zone-boundary point k = (0, 0, 1)", "distance_to_the_next_conduction_band_eV": 0.22, "hole_mass_mₑ": 1.4, "hole_masses_by_direction_mₑ": {"along a": 0.51, "along c": 13, "along b": 19}, "hole_density_of_states_mass_mₑ": 3.5, "effective_density_of_valence_states_at_300_K_per_cm3": 1.6e+20, "valence_top_at": "Γ", "distance_to_the_next_valence_band_eV": 0.79}, "structure": {"cell": {"a": 6.645, "b": 7.973, "c": 10.79}, "sites": [["Cs", "4e", 0, 0.25, 0.6086], ["Cd", "4a", 0, 0, 0], ["Pd", "4c", 0.25, 0.25, 0.25], ["F", "4e", 0, 0.25, 0.9124], ["F", "16j", 0.2415, 0.0752, 0.3791]], "relaxed_in": "r²SCAN", "starting_structure": "a calculated one, made by putting other elements into a structure from the Materials Project or the Crystallography Open Database and relaxing it with the learned potential PET-OMat"}, "ground_state": {"method": "r²SCAN", "program": "dft", "energy_above_hull_meV_per_atom": 20, "magnetic_order": "none"}, "notes_on_the_results": {"notes": ["The gap of these bands, 1.25 eV, is well under HSE06's with spin–orbit coupling, 3.07, so their edges may be other states than the real ones, or have other shapes."]}, "run_times": {"this_property": ["r²SCAN single point with band energies, 2 runs (16 atoms, 45 k-points): 8 s (bands at 1 k-point) and 11 s (bands at 38 k-points) on 4 vCPUs.", "r²SCAN single point with band energies, 4 runs (16 atoms, 45 k-points): from 10 s (bands at 249 k-points) to 28 s (bands at 320 k-points) on 16 vCPUs, summing to 76 s.", "BoltzTraP2, band interpolation and Boltzmann transport (16 atoms, 3 bands, 491 irreducible k-points): 5 s on 4 vCPUs (Intel Xeon).", "Together these used 22 vCPU-minutes."]}}